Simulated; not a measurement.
{"formula": "WFe4Al3", "space_group": "P4/mmm", "property": "electric field gradients and quadrupole couplings", "method": {"name": "r²SCAN", "program": "dft", "known_error": "In our tests on 74 crystals, none a known magnet or with a U, 83 quadrupole couplings lay typically 10% from the measured ones, but small ones can be far off, and in four salts with nearly degenerate d orbitals Fe's Mössbauer splittings were mostly 1.6 to 3 times too large."}, "notes": ["The gradients are for atoms at rest. Vzz is the tensor's principal value of largest size. A coupling is the size of eQVzz/h, for the isotope's tabulated quadrupole moment Q (Stone, IAEA, INDC(NDS)-0833, 2021). A site's number counts its element's sites in the structure's order.", "Spin–orbit coupling is left out, which can move the gradients at and beside W. In our tests it moved some heavy elements' by next to nothing, and Bi's in Bi₂Se₃ by over half.", "We haven't compared a gradient at W with measurement, so the known error doesn't cover it.", "The gradients are those of the magnetic state, whose order, uneven filling of the orbitals or slight distortion can give a site a gradient or an asymmetry that the structure's symmetry forbids. Where it makes a site's atoms differ, the largest is given. An NQR line leaves out the hyperfine field of that order, which would split it.", "The remaining notes are on the crystal's structure and ground state.", "r²SCAN puts the magnetic metals Cr, Fe and Co too low in energy beside many of their compounds, so one that has been made can seem unstable, most of all where that element is among its competing phases.", "r²SCAN can give a metal moments that are too large, or that the real one lacks, and can choose the wrong order."], "caution": "Some of these results are doubtful; see the notes after them.", "structure": {"cell": {"a": 2.98, "c": 11.498}, "sites": [["W", "1a", 0, 0, 0], ["Fe", "2h", 0.5, 0.5, 0.1318], ["Fe", "2h", 0.5, 0.5, 0.3822], ["Al", "1b", 0, 0, 0.5], ["Al", "2g", 0, 0, 0.2556]], "relaxed_in": "r²SCAN", "starting_structure": "a calculated one from the Alexandria database"}, "values": {"sites": {"W": {"Vzz_1e21_V_per_m2": 9.37, "asymmetry": 0.0}, "Fe1": {"Vzz_1e21_V_per_m2": -0.76, "asymmetry": 0.0}, "Fe2": {"Vzz_1e21_V_per_m2": -0.03}, "Al1": {"Vzz_1e21_V_per_m2": 0.54, "asymmetry": 0.0, "Vzz_axis": "along c", "isotope": "27Al", "quadrupole_coupling_size_MHz": 1.93, "highest_NQR_line_MHz": 0.578}, "Al2": {"Vzz_1e21_V_per_m2": -0.6, "asymmetry": 0.0, "Vzz_axis": "along c (towards a neighbouring Al)", "isotope": "27Al", "quadrupole_coupling_size_MHz": 2.12, "highest_NQR_line_MHz": 0.637}}}, "ground_state": {"method": "r²SCAN", "program": "dft", "energy_above_hull_meV_per_atom": 91, "magnetic_order": "antiferromagnetic"}, "notes_on_the_results": {"notes": ["By Löwdin's projections, Al1's p orbital along the axis of Vzz holds 0.81 electrons, and the two across it 0.84 each on average; Al2's p orbital along the axis of Vzz holds 0.90 electrons, and the two across it 0.84 each on average. These counts move charge from anions to cations, so they compare only between sites with like neighbours, and to about 0.03 electron. In our tests an imbalance of under 0.2 electron followed the gradient poorly.", "At W, Fe1 and Fe2, a coarser mesh of k-points may change the gradient by up to a quarter, or by 0.04 × 10²¹ V/m² where it is small.", "At Fe2 the asymmetry comes out as 0.00. Only Vzz is given as a value, and it shows only that the gradient is near zero, since in a metal so small a one may be mostly the k-mesh's noise."]}, "run_times": {"this_property": ["r²SCAN single point with electric field gradients, 2 runs (16 atoms, spin-polarised): 28 s (576 k-points) and 42 s (1,125 k-points) on 16 vCPUs (Intel Xeon).", "r²SCAN single point (16 atoms, 576 k-points, spin-polarised): 38 s on 16 vCPUs (Intel Xeon).", "Together these used 29 vCPU-minutes."]}}